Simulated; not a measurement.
{"formula": "Eu2Sc2Sn2O", "space_group": "I4/mmm", "property": "relaxed structure and formation energy", "method": {"name": "r²SCAN", "program": "dft", "known_error": "On alloys and other crystals with few anions or none in our tests, it missed measured formation enthalpies by 0.05 eV per atom and volumes by 1.5% on average. Its competing phases and elements may have used any of our builds. Put on one zero, their energies agreed within 0.13 meV per atom in nine of ten, but about one magnetic run in fifty ended in another state."}, "notes": ["A learned potential took the relaxation's first steps, and DFT finished it. No distortion of lower symmetry was looked for, except any that an order of spins or orbitals brings, so the crystal may be unstable against one.", "The hull is built from a list of measured and predicted phases of these elements, in the same method. Most of those were relaxed by a learned potential and then loosely by DFT, which in a few left the potential's cell as it was.", "In our tests the cohesive energies of 22 transition metals missed by 0.4 eV per atom on average, and a compound carries its elements' errors in proportion.", "The states at the Fermi level are averaged over about 0.1 eV.", "Our list of phases has no other structure of this formula, so none was compared.", "r²SCAN can make the volume of a compound of divalent Eu 5% too small. It also binds trivalent Eu too weakly, by about 0.6 eV for each Eu atom beyond its usual error, in our test against measurement.", "r²SCAN can choose the wrong magnetic order in a metal."], "caution": "Some of these results are doubtful; see the notes after them.", "structure": {"cell": {"a": 4.512, "c": 16.614}, "sites": [["Eu", "4e", 0, 0, 0.1667], ["Sc", "4c", 0, 0.5, 0], ["Sn", "4e", 0, 0, 0.3747], ["O", "2a", 0, 0, 0]], "relaxed_in": "r²SCAN", "before_relaxation": {"source": "a guess, made by putting other elements into another crystal's structure, and relaxing or resizing it with learned potentials", "space_group": "I4/mmm", "cell": {"a": 4.504, "c": 16.58}, "sites": [["Eu", "4e", 0, 0, 0.1682], ["Sc", "4c", 0, 0.5, 0], ["Sn", "4e", 0, 0, 0.3739], ["O", "2a", 0, 0, 0]]}}, "values": {"formation_energy_eV_per_atom": -1.553, "energy_above_hull_meV_per_atom": 0, "cohesive_energy_eV_per_atom": 4.66, "band_gap_eV": 0.0, "states_at_fermi_level_per_eV_per_atom": 0.16, "unenhanced_sommerfeld_coefficient_mJ_per_K2_per_mol_of_atoms": 0.37, "density_g_per_cm3": 6.35, "volume_Å3_per_atom": 24.16, "magnetic_order": "ferromagnetic", "kind_of_order_is_decided_in_this_method": false, "net_moment_μB_per_formula_unit": 13.95, "formation_energy_with_spin_orbit_eV_per_atom": -1.557, "band_gap_with_spin_orbit_eV": 0.0, "states_at_fermi_level_with_spin_orbit_per_eV_per_atom": null, "dimensions_of_bonding": 3, "is_polar": false, "nearest_neighbours_Å": {"Sc–O": 2.26, "Eu–O": 2.77, "Sc–Sn": 3.07}, "neighbours": {"Eu": "1 O at 2.77 Å, 5 Sn (4 at 3.26 and 1 at 3.46 Å) and 4 Sc at 3.57 Å", "Sc": "2 O at 2.26 Å (180° apart), 4 Sn at 3.07 Å, 4 Sc at 3.19 Å and 4 Eu at 3.57 Å", "Sn": "4 Sc at 3.07 Å and 5 Eu (4 at 3.26 and 1 at 3.46 Å)", "O": "4 Sc at 2.26 Å and 2 Eu at 2.77 Å [OSc₄Eu₂ octahedron]"}, "lowest_mixture_of_other_formulas": [{"formula": "Eu2Sn", "space_group": "P6_3/mmc", "share_of_atoms": 0.357, "formation_energy_eV_per_atom": -0.74, "structure_is_by_analogy": true}, {"formula": "Sc2O3", "space_group": "Ia-3", "share_of_atoms": 0.238, "formation_energy_eV_per_atom": -3.857, "structure_is_from": "the Materials Project"}, {"formula": "Eu2Sc3Sn4", "space_group": "P2_1/c", "share_of_atoms": 0.214, "formation_energy_eV_per_atom": -0.803, "structure_is_by_analogy": true}, {"formula": "Sc5Sn3", "space_group": "P6_3/mcm", "share_of_atoms": 0.191, "formation_energy_eV_per_atom": -0.753, "structure_is_from": "the Materials Project"}], "energy_above_that_mixture_meV_per_atom": -55}, "notes_on_the_results": {"notes": ["The values with spin–orbit coupling rest on a further run, with no atom moved and the spins started along c. All the others leave it out. The states vary steeply with energy near the Fermi level, so their average can be far from the density at that level itself.", "The formation energy is relative to distorted bcc Eu (antiferromagnetic in r²SCAN), hcp Sc (ferromagnetic in r²SCAN, unlike the real metal; the moments lower that metal by about 40 meV per Sc atom), grey Sn and O₂ molecules.", "The relaxed crystal is itself among the listed phases, one built by analogy with a form of La₂Sc₂Sn₂O.", "The magnetic order is undecided, since the lowest states are too close to rank with confidence.", "It has no gap, as the valence and conduction bands overlap, by at least 0.27 eV. r²SCAN puts europium's filled 4f states too high, which often closes a gap, and then makes its magnetic order unreliable. In that functional the crystal's electrons nearly fill whole bands, so the real one may well be a semiconductor.", "With spin–orbit coupling it has no gap, as the valence and conduction bands, of both spins together, overlap by at least 0.24 eV. Without it there is none, as they overlap by at least 0.27 eV. The two overlaps come from different k-points, so a change in them needn't all be the coupling's."]}, "run_times": {"relaxation_and_ground_state": ["The learned potential PET-OMat, first guess at the structure, which DFT may not use (7 atoms): 9 s on 4 vCPUs (AMD EPYC).", "r²SCAN single point, 7 runs (spin-polarised): from 16 s (7 atoms, 75 k-points) to 58 s (14 atoms, 144 k-points, light settings) on 4 vCPUs (Intel Xeon), summing to 3.5 min.", "r²SCAN single point, 5 runs (14 atoms, spin-polarised): from 16 s (144 k-points, light settings) to 34 s (256 k-points) on 16 vCPUs (Intel Xeon), summing to 2.0 min.", "r²SCAN relaxation (7 atoms, 243 k-points, spin-polarised, 6 steps): 29 s on 16 vCPUs (Intel Xeon).", "r²SCAN single point with band energies, 2 runs (7 atoms, 512 k-points, spin-polarised): 27 s (bands at 157 k-points) and 40 s (bands at 388 k-points) on 16 vCPUs (Intel Xeon).", "r²SCAN single point with band energies, 2 runs (7 atoms, 512 k-points, spin-polarised): 28 s (bands at 5 k-points) and 36 s (bands at 19 k-points) on 4 vCPUs (Intel Xeon).", "r²SCAN single point with density of states (7 atoms, 147 k-points, 1,176-point k-mesh for the density of states, spin-polarised): 6 s on 16 vCPUs (AMD EPYC).", "r²SCAN+SOC single point with density of states (7 atoms, 147 k-points, 1,176-point k-mesh for the density of states): 35 s on 16 vCPUs (Intel Xeon).", "r²SCAN+SOC single point with band energies (7 atoms, 147 k-points, bands at 19 k-points): 23 s on 16 vCPUs (Intel Xeon).", "Together these used 94 vCPU-minutes."]}}